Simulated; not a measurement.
{"formula": "LaPt2Ga", "space_group": "P6_3/mmc", "property": "orbital make-up of the electronic states", "method": {"name": "r²SCAN, with Löwdin's projections of the states", "program": "our DFT code", "known_error": "In our tests on 61 crystals, our DFT code and VASP agreed within 0.05 eV on a centre and 1 point on a share nine times in ten, but another choice of orbitals often changes a share by 10 to 60% of itself, and typically moves a centre by 0.1 eV, or by 0.3 for an early metal's d and 0.7 for a metal's p."}, "notes": ["Our DFT code projects the states on free atoms' orbitals, made orthogonal by Löwdin's method, and our own script averages over energy, so counts and shares are approximate.", "A shell's centre is the mean energy of the middle 80% of its filled states, over all its element's atoms, and its marks are the means around their 10% and 90% points. Its count includes its share of the bonds, so a formally empty shell has one too.", "Energies are from the Fermi level, and states are counted down to −12 eV, or −17 for La 5d, Ga 4s and Ga 4p. A shell may have gaps between its marks, so its centre is a mean and needn't be a level. Weight in a distant band can pull a mark far out, and the centre too.", "Densities of states are of both spins, and are converged to about 5%, except beside narrow peaks and in dips. Those at the Fermi level are averaged over about 0.1 eV, so beside a steep edge they take in its tail.", "The rest of the states lies in shells that aren't named, such as most elements' outer s, or in no orbital, as between the atoms. Most metals' empty p shells aren't projected on, so their neighbours' counts and shares take in part of that weight.", "The d shell of La is wide enough to take in part of the neighbours' states, so its weight in the filled states and at the Fermi level can be too high.", "The f shell of La is empty in the free atom, so its count is mixed in from other states, and its weight in the filled states and at the Fermi level depends much on the projection.", "These states are calculated without spin–orbit coupling, which would split Pt 5d."], "caution": "The crystal's structure or ground state is in some doubt; see the notes after the results.", "structure": {"cell": {"a": 4.394, "c": 9.935}, "sites": [["La", "2c", "1/3", "2/3", 0.25], ["Pt", "4f", "1/3", "2/3", 0.5661], ["Ga", "2a", 0, 0, 0]], "relaxed_in": "r²SCAN", "starting_structure": "a calculated one from the Alexandria database"}, "values": {"filled_shells": {"La 5d": {"electrons_per_atom": 2.0, "centre_eV": -2.97, "lower_mark_eV": -6.5, "upper_mark_eV": -0.5}, "La 4f": {"electrons_per_atom": 0.2, "centre_eV": -2.4, "lower_mark_eV": -4.8, "upper_mark_eV": -0.4}, "Pt 5d": {"electrons_per_atom": 9.0, "centre_eV": -3.46, "lower_mark_eV": -5.2, "upper_mark_eV": -2.0}, "Ga 4s": {"electrons_per_atom": 1.2, "centre_eV": -7.25, "lower_mark_eV": -8.9, "upper_mark_eV": -1.9}, "Ga 4p": {"electrons_per_atom": 2.1, "centre_eV": -3.64, "lower_mark_eV": -6.1, "upper_mark_eV": -0.6}}, "states_at_the_fermi_level_per_eV_per_atom": 0.43, "mean_states_per_eV_per_atom_in_ranges_from_the_fermi_level": {"−1.5 to 0 eV": 0.39, "−0.3 to 0 eV": 0.35, "0 to 0.3 eV": 0.52, "0 to 1.5 eV": 0.58}, "shares_at_the_fermi_level_percent": {"Ga 4p": 30, "La 5d": 27, "Pt 5d": 18, "La 4f": 4, "Ga 4s": 3, "the rest": 17}, "states_at_the_fermi_level_per_eV_per_atom_of_its_element": {"La 5d": 0.47, "La 4f": 0.076, "Pt 5d": 0.16, "Ga 4s": 0.053, "Ga 4p": 0.52}}, "ground_state": {"method": "r²SCAN", "program": "our DFT code", "energy_above_hull_meV_per_atom": 47, "magnetic_order": "none"}, "notes_on_the_results": {"notes": ["Within 1.5 eV of the Fermi level the density of states, per eV and atom and averaged over about 0.1 eV, is highest (0.67) at +1.20 eV. Within 1.5 eV of the Fermi level it is lowest (0.31) at −0.30 eV.", "The remaining notes are on the crystal's structure and ground state.", "The crystal lies 47 meV per atom above another structure of this formula, one from Alexandria in space group Pnma."]}, "run_times": {"this_property": ["Our DFT code, r²SCAN single point with density of states (8 atoms, 324 k-points, 2,023-point k-mesh for the density of states): 27 s on 4 vCPUs (AMD EPYC)."]}}